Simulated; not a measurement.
{"formula": "YScIn", "space_group": "P6_3/mmc", "property": "magnetic ground state among collinear orders", "method": {"name": "r²SCAN", "program": "dft", "known_error": "On metals with no moment on V to Ni or in an f shell in our tests, it told rightly whether a magnet has a net moment or is an antiferromagnet in 4 of 7, gave moments to 7 of 18 that have no magnetic order, and made weak magnets' moments several times too large. Its competing phases and elements may have used one too. Put on one zero, their energies agreed within 0.13 meV per atom in nine of ten, but about one magnetic run in fifty ended in another state."}, "notes": ["The moments are spins alone, and a site's is that within a sphere whose radius is about 0.4 of its atom's shortest bond.", "The polarisation is averaged over about 0.1 eV."], "caution": "Some of these results are doubtful; see the notes after them.", "structure": {"cell": {"a": 5.158, "c": 6.71}, "sites": [["Y", "2a", 0, 0, 0], ["Sc", "2c", "1/3", "2/3", 0.25], ["In", "2d", "1/3", "2/3", 0.75]], "relaxed_in": "r²SCAN", "starting_structure": "a calculated one from the Alexandria database"}, "values": {"magnetic_order": "ferromagnetic", "kind_of_order_is_decided_in_this_method": true, "net_moment_μB_per_formula_unit": 0.85, "magnetisation_T": 0.13, "site_moments_μB": {"Y": 0.28, "Sc": 0.28, "In": -0.05}, "spin_polarisation_at_fermi_level_percent": 71, "list_of_orders": [{"order": "parallel spins", "energy_meV_per_magnetic_atom": 0}, {"order": "spins opposed in 1/3 of the Sc–Y pairs at 3.42 Å (0.2 μB on Y and 0.2 μB on Sc)", "energy_meV_per_magnetic_atom": 8.9}, {"order": "no moments", "energy_meV_per_magnetic_atom": 12.2}]}, "ground_state": {"method": "r²SCAN", "program": "dft", "energy_above_hull_meV_per_atom": 18}, "notes_on_the_results": {"notes": ["By their coarse meshes of k-points, the list's energies can be several meV off.", "DFT often gives a metal weak moments that the real one lacks, so this one's may not be real.", "This is the lowest state found from nine collinear starts. The list's distances and energies, per Y or Sc atom, are from rougher runs with fewer k-points, on the structure relaxed from parallel spins. With the two compared states relaxed and with the full k-points, the best other state lies 9.4 meV per Y or Sc atom higher."]}}